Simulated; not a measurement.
{"formula": "CaAu4Ge2", "space_group": "C2/m", "property": "optical response and colour of a metal", "method": {"name": "r²SCAN", "program": "dft", "known_error": "In our tests on 21 metals, its reflectance near 633 nm missed the measured one by 4 percentage points in the median, but by 19 to 28 in copper, TiN and AuAl₂, and in an earlier test by 38 in VN."}, "notes": ["The spectrum is that of independent particles, without local fields or spin–orbit coupling. The free electrons' damping isn't calculated, but taken as 0.1 eV. The transitions between bands are smeared by 0.1 eV, and their lifetimes, which would smooth peaks and dips, are left out.", "A reflectance is a flat surface's at normal incidence, and the colour is that of its mirror reflection in daylight. They and ε are means over polarisations. The film is free-standing and has that mean ε, and the sunlight is AM1.5G. The sphere is far smaller than the wavelength, and a value for a range is a mean over photon energy.", "r²SCAN puts the filled d bands of Au too high, so any transitions from them begin too low, in a true metal by some tenths of an eV.", "The lowest plasmon is taken as the first energy at which ε₁ rises through zero with an ε₂ under 2, or under 5 if that zero is sharp. The strongest peak of energy loss can lie far higher. Over 8 eV ε₁ often grazes zero, so the plasmon can be many eV wide, and another zero could have counted. Its energy hasn't been tested against measurement."], "values": {"unscreened_plasma_energy_of_free_electrons_eV": 4.12, "least_unscreened_plasma_energy_over_polarisations_eV": 3.08, "polarisation_of_plasmon_and_onset": "in the direction in which the crystal conducts best", "lowest_plasmon_eV": 11.78, "interband_onset_eV": null, "reflectance_percent": {"450 nm": 58, "550 nm": 61, "633 nm": 62, "650 nm": 62}, "permittivity_at_633_nm": {"ε1": -4.6, "ε2": 26}, "interband_ε2": {"0.5 eV": 23, "0.75 eV": 30, "1 eV": 34, "1.25 eV": 33, "1.5 eV": 32, "2 eV": 25, "3 eV": 11, "5 eV": 6.2}, "plasmonic_quality_−ε1/ε2_at_633_nm": 0.17, "colour_CIELAB": {"L*": 82, "a*": -1, "b*": 3, "C*": 4}, "sunlight_absorbed_by_an_opaque_piece_percent": 40, "daylight_through_a_10_nm_film_percent": 20, "width_of_hyperbolic_range_eV": 0.0, "absorption_of_a_small_sphere_in_water_um2_per_um3": {"400 to 700 nm": 16, "700 to 1350 nm": 3.8}, "mean_interband_ε2_from_800_to_2500_nm": 31}, "structure": {"cell": {"a": 7.576, "b": 5.935, "c": 6.685, "beta": 106.25}, "sites": [["Ca", "2a", 0, 0, 0], ["Au", "8j", 0.1674, 0.2449, 0.6701], ["Ge", "4i", 0.4541, 0, 0.8009]], "relaxed_in": "r²SCAN", "starting_structure": "a calculated one from the Alexandria database"}, "ground_state": {"method": "r²SCAN", "program": "dft", "energy_above_hull_meV_per_atom": 31, "magnetic_order": "none"}, "notes_on_the_results": {"notes": ["The free electrons' plasma energy is 4.12 eV (4.9 at 5° from a, 4.2 along b and 3.1 nearly perpendicular to the ab plane). The plasmon is given for light polarised in the direction in which the crystal conducts best. That polarisation's ε₁ first rises through zero at 0.66 eV, but with an ε₂ of 43 that is too damped to count as a plasmon. The lowest zero that is sharp, or has little loss, is the plasmon at 11.78 eV.", "Up to 8 eV, the mean ε₂ of the transitions between bands has a local peak of 34 at 1.1 eV. For light polarised in the direction in which the crystal conducts best, the ε₂ of the transitions between bands is already over 1 at 0.3 eV, the lowest energy that is looked at, so no onset is given. A clear window, in which it stays under 1 just above the plasmon, is looked for only where the plasmon lies under 5 eV.", "At 633 nm, by axis, ε is −15 + 25i along a, −0.24 + 25i along b and 1.4 + 28i perpendicular to the ab plane. Depending on the polarisation, the reflectance runs from 58 to 69%, a contrast of 12 points by the unrounded values.", "The absorption of a small sphere of it in water has no strong, clear peak between 0.5 and 5 eV, but rises to 83 μm² per μm³ by 5 eV. The sphere's plasmon needs ε₁ near −3.5 and a small ε₂.", "From 1.11 eV to 1.99 eV, ε₁ is negative for one polarisation and positive for another, and that is the widest of several such stretches. But to count as hyperbolic it has to be larger in size than ε₂ in both, and no such range is 0.05 eV wide. Within that stretch it comes nearest at 1.61 eV, where ε is −13 + 36i at 6° from a and 11 + 29i nearly perpendicular to the ab plane."]}, "run_times": {"this_property": ["r²SCAN single point with independent-particle optics (7 atoms, 405 k-points, 105 bands, k·p interpolation between the k-points): 1.7 min on 4 vCPUs (AMD EPYC)."]}}